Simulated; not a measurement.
{"formula": "Mg2NbIr5B2", "space_group": "P4/mbm", "property": "Mössbauer parameters", "of": {"nucleus": "193Ir"}, "method": {"name": "r²SCAN", "program": "dft", "known_error": "These runs use's own PAW data, which differ from the ground state's."}, "notes": ["Spin–orbit coupling is left out, which can move the gradients at and beside Ir. In our tests it moved some heavy elements' by next to nothing, and Bi's in Bi₂Se₃ by over half.", "Where the asymmetry is near 1, the signs and Vzz's axis say little."], "caution": "Some of these results are doubtful; see the notes after them.", "values": {"sites": {"Ir1": {"isomer_shift_mm_per_s": -0.18, "quadrupole_splitting_mm_per_s": -2.11, "Vzz_1e21_V_per_m2": -12.6, "asymmetry": 0.73, "Vzz_axis": "at right angles to c"}, "Ir2": {"isomer_shift_mm_per_s": 0.11, "quadrupole_splitting_mm_per_s": 1.19, "Vzz_1e21_V_per_m2": 6.8, "asymmetry": 0.93, "Vzz_axis": "at right angles to c"}}, "mean_isomer_shift_mm_per_s": 0.05}, "structure": {"cell": {"a": 9.585, "c": 2.96}, "sites": [["Mg", "4g", 0.1774, 0.6774, 0], ["Nb", "2a", 0, 0, 0], ["Ir", "2c", 0, 0.5, 0.5], ["Ir", "8j", 0.0716, 0.2205, 0.5], ["B", "4g", 0.3792, 0.8792, 0]], "relaxed_in": "r²SCAN", "starting_structure": "a calculated one from the Alexandria database"}, "ground_state": {"method": "r²SCAN", "program": "dft", "energy_above_hull_meV_per_atom": 62, "magnetic_order": "none"}, "notes_on_the_results": {"notes": ["The parameters are for atoms at rest. Velocities are for the γ ray of 73 keV. The splitting has the sign of eQVzz, for the ground level's tabulated quadrupole moment Q of +751 mb (Stone, IAEA, INDC(NDS)-0833, 2021). A site's number counts its element's sites in the structure's order.", "At Ir2, a coarser mesh of k-points changes the quadrupole splitting by 0.09 mm/s.", "By Löwdin's projections in the DFT code, Ir1's d orbitals hold 8.02 electrons, and dxy + dx²−y² − (dxz + dyz)/2 − dz² is +0.32, with z along the axis of Vzz; Ir2's d orbitals hold 8.05 electrons, and dxy + dx²−y² − (dxz + dyz)/2 − dz² is −0.37, with z along the axis of Vzz. These counts move charge from anions to cations, so they compare only between sites with like neighbours, and to about 0.03 electron. A positive imbalance makes Vzz more positive, but uneven p orbitals, which aren't counted, often outweigh it.", "The isomer shift is against Ir metal, from the density at the nucleus by a straight line that is fitted to the measured shifts of 7 sites. So few sites make the known error itself unsure, and five of them are complex ions, which we calculated in salts of our own choice."]}, "run_times": {"this_property": ["r²SCAN single point with electric field gradients (20 atoms, 700 k-points): 64 s on 4 vCPUs (Intel Xeon).", "r²SCAN single point with electric field gradients on a coarser k-mesh as a check (20 atoms, 324 k-points): 2.4 min on 4 vCPUs (Intel Xeon).", "r²SCAN single point (20 atoms, 324 k-points): 27 s on 16 vCPUs (Intel Xeon).", "Together these used 21 vCPU-minutes."]}}